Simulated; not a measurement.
{"material": "amorphous Si₀.₈Sc₀.₂O₁.₉ on 4H-SiC", "family": "amorphous insulators on GaN and silicon carbide", "design": {"channel": "4H-SiC", "host": "Si", "guest": "Sc", "share": 0.2, "nitrogen": 0}, "what": "one periodic stack of amorphous Si₀.₈Sc₀.₂O₁.₉ and 4H-SiC(0001), with two interfaces", "formula": "Sc8C120H24O88Si152", "method": "Quenched from the melt with the learned potential PET-MAD, and partly relaxed in r²SCAN with the channel's inner planes held. The barriers use this stack's line-up, HSE06 edges for the channel, and dielectric-dependent PBE0 edges for the vibrating glass. The channel is two mirrored halves, whose backs are capped with hydrogen and face each other across a gap.", "check_against_measurements": {"summary": "Barriers for holes were compared with 18 photoemission values from three groups, mostly of simple oxides on GaN. A change of insulator within one group's values was 0.63 eV off, against 1.03 eV for predicting no change, but among the metal oxides alone it was hardly better than predicting no change. Barriers for electrons failed the same check (1.6 eV off, no better than no change), and oxynitrides, the interface's own dipole and the other properties are unchecked.", "properties": {"barrier for holes": {"bar": "missed, with an error in a change of 0.63 eV, where 0.5 was allowed and predicting no change gives 1.03", "least_change_taken_as_resolved": "0.65 eV"}}, "failed": {"barrier for electrons": "an error in a change of 1.63 eV, against a bar of 0.50 and 1.60 for predicting no change"}}, "known_limit": "Against 12 measured cases on GaN and SiC, ten of this method's conduction edges were within about 0.8 eV, as often high as low. MgO's was about 3 eV too low, and that of an oxide of Al and Ti 1.5 eV too high. So a change in the barrier for electrons between insulators was no better than predicting none.", "caveats": ["By our own rule, a cell is partly crystallised if its cations' strongest Bragg peak is over half a perfect crystal's. Glassy ones have 0.15 to 0.4 of it, and some lie between.", "The hybrid's gaps of these glasses can miss those of real films by about 2 eV either way. Silica's is 9.9 eV against a measured 8.9 (Afanas'ev and Stesmans, 2000), and MgO's barriers on GaN are 2.3 eV for holes and 0.1 for electrons, against a measured 1.2 and 2.8 (Supardan and colleagues, 2019)."], "against_photoemission": "This very pair wasn't compared. In the check's SiO₂ on 4H-SiC, the insulator's conduction edge over the channel's valence edge is 0.13 eV above one group's measured value, and the barrier for holes is 0.88 eV above one group's measured value. This design may miss by another amount.", "quench_ps": 13.8, "partly_crystallised": false, "strongest_bragg_peak_of_the_cations": 0.263, "barriers_ev": {"electrons": 4.263, "holes": 1.653}, "r2scan_gap_at_one_k_point_ev": 0.511, "largest_force_left_ev_angstrom": 0.057, "structure_from_learned_potential": {"lattice_angstrom": [[9.228, 5.328, 0.0], [-9.228, 5.328, 0.0], [0.0, 0.0, 47.006]], "sites_fractional": [["Si", 0.9949, 0.4966, 0.5843], ["Si", 0.161, 0.8275, 0.5812], ["Si", 0.0033, 0.0003, 0.5818], ["Si", 0.1656, 0.3319, 0.5847], ["Si", 0.3295, 0.6639, 0.5847], ["Si", 0.3366, 0.1711, 0.5861], ["Si", 0.5069, 0.5049, 0.5833], ["Si", 0.6702, 0.8343, 0.5799], ["Si", 0.5004, 0.0001, 0.5759], ["Si", 0.6698, 0.3356, 0.583], ["Si", 0.8361, 0.6714, 0.5801], ["Si", 0.8317, 0.1597, 0.5827], ["C", 0.1639, 0.6622, 0.5701], ["C", 0.3319, 0.9998, 0.5712], ["C", 0.1703, 0.1673, 0.5704], ["C", 0.336, 0.5008, 0.5711], ["C", 0.499, 0.8322, 0.5699], ["C", 0.5017, 0.3345, 0.571], ["C", 0.6688, 0.6673, 0.5676], ["C", 0.8369, 0.9995, 0.5683], ["C", 0.6672, 0.1672, 0.5692], ["C", 0.8336, 0.5024, 0.5694], ["C", 0.0008, 0.8343, 0.5674], ["C", 0.9972, 0.3315, 0.5705], ["Si", 0.1655, 0.6646, 0.5296], ["Si", 0.3325, 0.0005, 0.5291], ["Si", 0.1678, 0.1674, 0.53], ["Si", 0.3335, 0.4999, 0.5302], ["Si", 0.4992, 0.8323, 0.5287], ["Si", 0.4996, 0.3337, 0.53], ["Si", 0.6671, 0.6663, 0.5283], ["Si", 0.8349, 0.0004, 0.5287], ["Si", 0.6673, 0.1674, 0.5286], ["Si", 0.8335, 0.5006, 0.5292], ["Si", 0.9995, 0.8332, 0.5282], ["Si", 0.9998, 0.3332, 0.53], ["C", 0.1667, 0.5, 0.5162], ["C", 0.3333, 0.8333, 0.5162], ["C", 0.1667, 1.0, 0.5162], ["C", 0.3333, 0.3333, 0.5162], ["C", 0.5, 0.6667, 0.5162], ["C", 0.5, 0.1667, 0.5162], ["C", 0.6667, 0.5, 0.5162], ["C", 0.8333, 0.8333, 0.5162], ["C", 0.6667, 1.0, 0.5162], ["C", 0.8333, 0.3333, 0.5162], ["C", 0.0, 0.6667, 0.5162], ["C", 0.0, 0.1667, 0.5162], ["Si", 0.1667, 0.5, 0.4759], ["Si", 0.3333, 0.8333, 0.4759], ["Si", 0.1667, 1.0, 0.4759], ["Si", 0.3333, 0.3333, 0.4759], ["Si", 0.5, 0.6667, 0.4759], ["Si", 0.5, 0.1667, 0.4759], ["Si", 0.6667, 0.5, 0.4759], ["Si", 0.8333, 0.8333, 0.4759], ["Si", 0.6667, 1.0, 0.4759], ["Si", 0.8333, 0.3333, 0.4759], ["Si", 0.0, 0.6667, 0.4759], ["Si", 0.0, 0.1667, 0.4759], ["C", 0.1667, 0.6667, 0.4624], ["C", 0.3333, 0.0, 0.4624], ["C", 0.1667, 0.1667, 0.4624], ["C", 0.3333, 0.5, 0.4624], ["C", 0.5, 0.8333, 0.4624], ["C", 0.5, 0.3333, 0.4624], ["C", 0.6667, 0.6667, 0.4624], ["C", 0.8333, 0.0, 0.4624], ["C", 0.6667, 0.1667, 0.4624], ["C", 0.8333, 0.5, 0.4624], ["C", 0.0, 0.8333, 0.4624], ["C", 0.0, 0.3333, 0.4624], ["Si", 0.1667, 0.6667, 0.4223], ["Si", 0.3333, 0.0, 0.4223], ["Si", 0.1667, 0.1667, 0.4223], ["Si", 0.3333, 0.5, 0.4223], ["Si", 0.5, 0.8333, 0.4223], ["Si", 0.5, 0.3333, 0.4223], ["Si", 0.6667, 0.6667, 0.4223], ["Si", 0.8333, 0.0, 0.4223], ["Si", 0.6667, 0.1667, 0.4223], ["Si", 0.8333, 0.5, 0.4223], ["Si", 0.0, 0.8333, 0.4223], ["Si", 0.0, 0.3333, 0.4223], ["C", 1.0, 0.5, 0.409], ["C", 0.1667, 0.8333, 0.409], ["C", 0.0, 0.0, 0.409], ["C", 0.1667, 0.3333, 0.409], ["C", 0.3333, 0.6667, 0.409], ["C", 0.3333, 0.1667, 0.409], ["C", 0.5, 0.5, 0.409], ["C", 0.6667, 0.8333, 0.409], ["C", 0.5, 1.0, 0.409], ["C", 0.6667, 0.3333, 0.409], ["C", 0.8333, 0.6667, 0.409], ["C", 0.8333, 0.1667, 0.409], ["Si", 1.0, 0.5, 0.3687], ["Si", 0.1667, 0.8333, 0.3687], ["Si", 0.0, 0.0, 0.3687], ["Si", 0.1667, 0.3333, 0.3687], ["Si", 0.3333, 0.6667, 0.3687], ["Si", 0.3333, 0.1667, 0.3687], ["Si", 0.5, 0.5, 0.3687], ["Si", 0.6667, 0.8333, 0.3687], ["Si", 0.5, 1.0, 0.3687], ["Si", 0.6667, 0.3333, 0.3687], ["Si", 0.8333, 0.6667, 0.3687], ["Si", 0.8333, 0.1667, 0.3687], ["C", 0.1667, 0.6667, 0.3553], ["C", 0.3333, 0.0, 0.3553], ["C", 0.1667, 0.1667, 0.3553], ["C", 0.3333, 0.5, 0.3553], ["C", 0.5, 0.8333, 0.3553], ["C", 0.5, 0.3333, 0.3553], ["C", 0.6667, 0.6667, 0.3553], ["C", 0.8333, 0.0, 0.3553], ["C", 0.6667, 0.1667, 0.3553], ["C", 0.8333, 0.5, 0.3553], ["C", 0.0, 0.8333, 0.3553], ["C", 0.0, 0.3333, 0.3553], ["H", 0.1667, 0.6667, 0.3326], ["H", 0.3333, 0.0, 0.3326], ["H", 0.1667, 0.1667, 0.3326], ["H", 0.3333, 0.5, 0.3326], ["H", 0.5, 0.8333, 0.3326], ["H", 0.5, 0.3333, 0.3326], ["H", 0.6667, 0.6667, 0.3326], ["H", 0.8333, 0.0, 0.3326], ["H", 0.6667, 0.1667, 0.3326], ["H", 0.8333, 0.5, 0.3326], ["H", 0.0, 0.8333, 0.3326], ["H", 0.0, 0.3333, 0.3326], ["Si", 0.9995, 0.5009, 0.9992], ["Si", 0.1667, 0.8378, 0.0006], ["Si", 0.001, 0.0046, 0.0012], ["Si", 0.1638, 0.3379, 0.9994], ["Si", 0.3346, 0.6707, 0.9991], ["Si", 0.3346, 0.1741, 0.0006], ["Si", 0.4995, 0.5049, 0.0015], ["Si", 0.6669, 0.8414, 0.9995], ["Si", 0.5036, 0.0127, 0.9959], ["Si", 0.6639, 0.3417, 0.0003], ["Si", 0.8365, 0.6749, 0.0001], ["Si", 0.8373, 0.1746, 0.0001], ["C", 0.1665, 0.6695, 0.0123], ["C", 0.3358, 0.0054, 0.0119], ["C", 0.1669, 0.1724, 0.013], ["C", 0.3318, 0.5036, 0.0132], ["C", 0.4997, 0.842, 0.0117], ["C", 0.4991, 0.3382, 0.0153], ["C", 0.6679, 0.6734, 0.0127], ["C", 0.834, 0.0056, 0.0132], ["C", 0.6679, 0.1735, 0.0118], ["C", 0.8345, 0.5058, 0.0123], ["C", 0.0013, 0.8382, 0.0148], ["C", 0.0008, 0.3381, 0.0145], ["Si", 0.1665, 0.6667, 0.0531], ["Si", 0.3345, 0.0009, 0.053], ["Si", 0.1668, 0.168, 0.0535], ["Si", 0.3326, 0.5003, 0.0535], ["Si", 0.4998, 0.8355, 0.0527], ["Si", 0.4998, 0.3339, 0.0543], ["Si", 0.6671, 0.6681, 0.0534], ["Si", 0.8333, 0.0009, 0.0535], ["Si", 0.6663, 0.1673, 0.0529], ["Si", 0.8337, 0.5009, 0.0532], ["Si", 0.0001, 0.8339, 0.0542], ["Si", 0.0002, 0.3342, 0.0539], ["C", 0.1667, 0.5, 0.0668], ["C", 0.3333, 0.8333, 0.0668], ["C", 0.1667, 1.0, 0.0668], ["C", 0.3333, 0.3333, 0.0668], ["C", 0.5, 0.6667, 0.0668], ["C", 0.5, 0.1667, 0.0668], ["C", 0.6667, 0.5, 0.0668], ["C", 0.8333, 0.8333, 0.0668], ["C", 0.6667, 1.0, 0.0668], ["C", 0.8333, 0.3333, 0.0668], ["C", 0.0, 0.6667, 0.0668], ["C", 0.0, 0.1667, 0.0668], ["Si", 0.1667, 0.5, 0.1071], ["Si", 0.3333, 0.8333, 0.1071], ["Si", 0.1667, 1.0, 0.1071], ["Si", 0.3333, 0.3333, 0.1071], ["Si", 0.5, 0.6667, 0.1071], ["Si", 0.5, 0.1667, 0.1071], ["Si", 0.6667, 0.5, 0.1071], ["Si", 0.8333, 0.8333, 0.1071], ["Si", 0.6667, 1.0, 0.1071], ["Si", 0.8333, 0.3333, 0.1071], ["Si", 0.0, 0.6667, 0.1071], ["Si", 0.0, 0.1667, 0.1071], ["C", 0.1667, 0.6667, 0.1205], ["C", 0.3333, 0.0, 0.1205], ["C", 0.1667, 0.1667, 0.1205], ["C", 0.3333, 0.5, 0.1205], ["C", 0.5, 0.8333, 0.1205], ["C", 0.5, 0.3333, 0.1205], ["C", 0.6667, 0.6667, 0.1205], ["C", 0.8333, 0.0, 0.1205], ["C", 0.6667, 0.1667, 0.1205], ["C", 0.8333, 0.5, 0.1205], ["C", 0.0, 0.8333, 0.1205], ["C", 0.0, 0.3333, 0.1205], ["Si", 0.1667, 0.6667, 0.1607], ["Si", 0.3333, 0.0, 0.1607], ["Si", 0.1667, 0.1667, 0.1607], ["Si", 0.3333, 0.5, 0.1607], ["Si", 0.5, 0.8333, 0.1607], ["Si", 0.5, 0.3333, 0.1607], ["Si", 0.6667, 0.6667, 0.1607], ["Si", 0.8333, 0.0, 0.1607], ["Si", 0.6667, 0.1667, 0.1607], ["Si", 0.8333, 0.5, 0.1607], ["Si", 0.0, 0.8333, 0.1607], ["Si", 0.0, 0.3333, 0.1607], ["C", 1.0, 0.5, 0.174], ["C", 0.1667, 0.8333, 0.174], ["C", 0.0, 0.0, 0.174], ["C", 0.1667, 0.3333, 0.174], ["C", 0.3333, 0.6667, 0.174], ["C", 0.3333, 0.1667, 0.174], ["C", 0.5, 0.5, 0.174], ["C", 0.6667, 0.8333, 0.174], ["C", 0.5, 1.0, 0.174], ["C", 0.6667, 0.3333, 0.174], ["C", 0.8333, 0.6667, 0.174], ["C", 0.8333, 0.1667, 0.174], ["Si", 1.0, 0.5, 0.2143], ["Si", 0.1667, 0.8333, 0.2143], ["Si", 0.0, 0.0, 0.2143], ["Si", 0.1667, 0.3333, 0.2143], ["Si", 0.3333, 0.6667, 0.2143], ["Si", 0.3333, 0.1667, 0.2143], ["Si", 0.5, 0.5, 0.2143], ["Si", 0.6667, 0.8333, 0.2143], ["Si", 0.5, 1.0, 0.2143], ["Si", 0.6667, 0.3333, 0.2143], ["Si", 0.8333, 0.6667, 0.2143], ["Si", 0.8333, 0.1667, 0.2143], ["C", 0.1667, 0.6667, 0.2277], ["C", 0.3333, 0.0, 0.2277], ["C", 0.1667, 0.1667, 0.2277], ["C", 0.3333, 0.5, 0.2277], ["C", 0.5, 0.8333, 0.2277], ["C", 0.5, 0.3333, 0.2277], ["C", 0.6667, 0.6667, 0.2277], ["C", 0.8333, 0.0, 0.2277], ["C", 0.6667, 0.1667, 0.2277], ["C", 0.8333, 0.5, 0.2277], ["C", 0.0, 0.8333, 0.2277], ["C", 0.0, 0.3333, 0.2277], ["H", 0.1667, 0.6667, 0.2504], ["H", 0.3333, 0.0, 0.2504], ["H", 0.1667, 0.1667, 0.2504], ["H", 0.3333, 0.5, 0.2504], ["H", 0.5, 0.8333, 0.2504], ["H", 0.5, 0.3333, 0.2504], ["H", 0.6667, 0.6667, 0.2504], ["H", 0.8333, 0.0, 0.2504], ["H", 0.6667, 0.1667, 0.2504], ["H", 0.8333, 0.5, 0.2504], ["H", 0.0, 0.8333, 0.2504], ["H", 0.0, 0.3333, 0.2504], ["O", 0.6461, 0.8234, 0.7095], ["O", 0.0327, 0.5516, 0.8721], ["O", 0.3528, 0.1991, 0.9659], ["O", 0.2624, 0.2437, 0.6688], ["O", 0.3534, 0.3918, 0.8745], ["O", 0.2199, 0.6854, 0.9186], ["Si", 0.4634, 0.7562, 0.84], ["O", 0.5135, 0.0385, 0.852], ["O", 0.4694, 0.3517, 0.9202], ["Si", 0.7194, 0.5386, 0.8202], ["Sc", 0.8427, 0.3831, 0.8963], ["O", 0.3214, 0.2961, 0.7598], ["Sc", 0.6102, 0.6506, 0.731], ["O", 0.6367, 0.0865, 0.7464], ["O", 0.3228, 0.062, 0.7448], ["O", 0.1938, 0.8488, 0.711], ["Si", 0.8082, 0.1138, 0.6509], ["O", 0.7899, 0.8685, 0.9183], ["O", 0.3626, 0.8377, 0.7544], ["O", 0.005, 0.9898, 0.9664], ["Si", 0.1576, 0.587, 0.8492], ["O", 0.6388, 0.3535, 0.9662], ["O", 0.8467, 0.3544, 0.7426], ["Sc", 0.0055, 0.2267, 0.8699], ["O", 0.8022, 0.4948, 0.6639], ["O", 0.4577, 0.7076, 0.6657], ["O", 0.7943, 0.186, 0.8663], ["O", 0.8275, 0.2728, 0.6572], ["O", 0.1401, 0.3356, 0.9644], ["Si", 0.6607, 0.4098, 0.6867], ["O", 0.1481, 0.8398, 0.9658], ["O", 0.1651, 0.4323, 0.8485], ["O", 0.9952, 0.4761, 0.9644], ["O", 0.3521, 0.1736, 0.6203], ["O", 0.804, 0.7141, 0.7581], ["Si", 0.3221, 0.4387, 0.8439], ["O", 0.3214, 0.7081, 0.8604], ["O", 0.9406, 0.2417, 0.7823], ["O", 0.6678, 0.854, 0.9653], ["O", 0.841, 0.702, 0.618], ["O", 0.1119, 0.7965, 0.765], ["Si", 0.9963, 0.3332, 0.9503], ["O", 0.0039, 0.9783, 0.6165], ["Si", 0.8261, 0.4014, 0.6401], ["Si", 0.2985, 0.6606, 0.654], ["O", 0.1587, 0.3248, 0.618], ["O", 0.9473, 0.1162, 0.6624], ["O", 0.5032, 0.7765, 0.9196], ["Sc", 0.1282, 0.3047, 0.6604], ["O", 0.4517, 0.5978, 0.8355], ["Si", 0.409, 0.2506, 0.8249], ["O", 0.6203, 0.8771, 0.8536], ["Si", 0.2136, 0.8853, 0.6779], ["O", 0.1295, 0.6306, 0.8191], ["Si", 0.4458, 0.4691, 0.9026], ["Si", 0.6783, 0.6892, 0.6306], ["O", 0.4011, 0.5255, 0.7286], ["Si", 0.0079, 0.8478, 0.9546], ["Si", 0.7595, 0.7898, 0.7833], ["Si", 0.3437, 0.6586, 0.9306], ["O", 0.8793, 0.7933, 0.8749], ["O", 0.6149, 0.7788, 0.7689], ["Si", 0.5766, 0.1015, 0.9278], ["O", 0.7544, 0.5347, 0.8539], ["Sc", 0.2462, 0.6694, 0.7847], ["O", 0.3379, 0.0459, 0.669], ["Si", 0.9927, 0.3614, 0.7572], ["O", 0.711, 0.7439, 0.6621], ["Si", 0.3882, 0.039, 0.8723], ["Si", 0.7664, 0.6229, 0.8827], ["Si", 0.8854, 0.1085, 0.8044], ["Si", 0.932, 0.9156, 0.8996], ["Si", 0.2848, 0.424, 0.7518], ["O", 0.8575, 0.1914, 0.9654], ["O", 0.02, 0.0781, 0.8901], ["O", 0.6911, 0.3351, 0.6168], ["O", 0.5127, 0.0391, 0.9608], ["O", 0.293, 0.308, 0.8232], ["O", 0.8277, 0.5221, 0.7994], ["O", 0.6613, 0.9754, 0.6619], ["O", 0.1284, 0.8172, 0.615], ["O", 0.3406, 0.5126, 0.9193], ["O", 0.5334, 0.3278, 0.6628], ["O", 0.8532, 0.5763, 0.9047], ["Sc", 0.9239, 0.6111, 0.7646], ["O", 0.8612, 0.7018, 0.9652], ["O", 0.3381, 0.6643, 0.965], ["O", 0.8665, 0.9632, 0.7888], ["O", 0.0631, 0.5315, 0.7638], ["O", 0.4416, 0.0499, 0.9055], ["O", 0.7162, 0.0707, 0.8134], ["O", 0.2915, 0.5146, 0.7796], ["O", 0.3245, 0.6731, 0.6184], ["O", 0.5517, 0.5358, 0.6176], ["O", 0.3832, 0.1475, 0.7975], ["O", 0.3907, 0.1763, 0.8557], ["Si", 0.0127, 0.8464, 0.6319], ["O", 0.031, 0.8686, 0.9203], ["Si", 0.6724, 0.2443, 0.7374], ["O", 0.9766, 0.1424, 0.8327], ["Si", 0.6611, 0.884, 0.9319], ["O", 0.2268, 0.9032, 0.8719], ["O", 0.664, 0.5297, 0.7068], ["O", 0.6794, 0.2689, 0.9198], ["O", 0.439, 0.811, 0.8094], ["O", 0.7994, 0.1191, 0.6155], ["Si", 0.2469, 0.8881, 0.7443], ["Sc", 0.5583, 0.9289, 0.774], ["Sc", 0.1029, 0.7373, 0.8964], ["O", 0.2554, 0.7807, 0.6614], ["O", 0.6834, 0.0371, 0.9216], ["O", 0.7277, 0.6931, 0.8121], ["O", 0.5722, 0.2944, 0.7555], ["O", 0.1141, 0.3454, 0.7388], ["O", 0.4963, 0.4917, 0.9668], ["O", 0.6557, 0.2749, 0.7041], ["Si", 0.3717, 0.2008, 0.6563], ["O", 0.5603, 0.3964, 0.818], ["O", 0.1783, 0.507, 0.6642], ["Si", 0.6191, 0.8208, 0.6768], ["O", 0.608, 0.5936, 0.8929], ["Si", 0.4919, 0.3473, 0.9538], ["Si", 0.6678, 0.0492, 0.848], ["Si", 0.4006, 0.2046, 0.7645], ["O", 0.0545, 0.8571, 0.6644], ["O", 0.6683, 0.8174, 0.6139], ["O", 0.9682, 0.491, 0.6188], ["O", 0.985, 0.3338, 0.916]]}, "structure_after_r2scan": {"lattice_angstrom": [[9.228, 5.328, 0.0], [-9.228, 5.328, 0.0], [0.0, 0.0, 47.006]], "sites_fractional": [["Si", 0.995, 0.4952, 0.5844], ["Si", 0.1605, 0.8259, 0.5815], ["Si", 0.0021, 0.9977, 0.5824], ["Si", 0.1638, 0.3302, 0.5853], ["Si", 0.3289, 0.6619, 0.5847], ["Si", 0.3349, 0.1683, 0.5865], ["Si", 0.5051, 0.502, 0.5837], ["Si", 0.669, 0.8322, 0.5806], ["Si", 0.4995, 0.9982, 0.5764], ["Si", 0.6698, 0.3325, 0.5834], ["Si", 0.8346, 0.6684, 0.5803], ["Si", 0.8303, 0.1564, 0.5832], ["C", 0.1639, 0.661, 0.5701], ["C", 0.3311, 0.9982, 0.5711], ["C", 0.1689, 0.1656, 0.5708], ["C", 0.3348, 0.4986, 0.5712], ["C", 0.4983, 0.8303, 0.5699], ["C", 0.5012, 0.332, 0.5714], ["C", 0.6675, 0.6652, 0.5679], ["C", 0.8359, 0.9971, 0.5686], ["C", 0.6666, 0.1648, 0.5692], ["C", 0.8328, 0.5002, 0.5695], ["C", 0.9996, 0.832, 0.5676], ["C", 0.9957, 0.3293, 0.5707], ["Si", 0.1653, 0.6642, 0.5298], ["Si", 0.3325, 0.0002, 0.5292], ["Si", 0.1675, 0.1671, 0.5303], ["Si", 0.3332, 0.4992, 0.5305], ["Si", 0.4994, 0.8322, 0.5288], ["Si", 0.4996, 0.3333, 0.5303], ["Si", 0.6671, 0.6661, 0.5286], ["Si", 0.8349, 0.9999, 0.529], ["Si", 0.6671, 0.1669, 0.5287], ["Si", 0.8332, 0.5003, 0.5294], ["Si", 0.9993, 0.8328, 0.5285], ["Si", 0.9994, 0.3325, 0.5303], ["C", 0.1667, 0.5, 0.5162], ["C", 0.3333, 0.8333, 0.5162], ["C", 0.1667, 1.0, 0.5162], ["C", 0.3333, 0.3333, 0.5162], ["C", 0.5, 0.6667, 0.5162], ["C", 0.5, 0.1667, 0.5162], ["C", 0.6667, 0.5, 0.5162], ["C", 0.8333, 0.8333, 0.5162], ["C", 0.6667, 1.0, 0.5162], ["C", 0.8333, 0.3333, 0.5162], ["C", 0.0, 0.6667, 0.5162], ["C", 0.0, 0.1667, 0.5162], ["Si", 0.1667, 0.5, 0.4759], ["Si", 0.3333, 0.8333, 0.4759], ["Si", 0.1667, 1.0, 0.4759], ["Si", 0.3333, 0.3333, 0.4759], ["Si", 0.5, 0.6667, 0.4759], ["Si", 0.5, 0.1667, 0.4759], ["Si", 0.6667, 0.5, 0.4759], ["Si", 0.8333, 0.8333, 0.4759], ["Si", 0.6667, 1.0, 0.4759], ["Si", 0.8333, 0.3333, 0.4759], ["Si", 0.0, 0.6667, 0.4759], ["Si", 0.0, 0.1667, 0.4759], ["C", 0.1667, 0.6667, 0.4624], ["C", 0.3333, 0.0, 0.4624], ["C", 0.1667, 0.1667, 0.4624], ["C", 0.3333, 0.5, 0.4624], ["C", 0.5, 0.8333, 0.4624], ["C", 0.5, 0.3333, 0.4624], ["C", 0.6667, 0.6667, 0.4624], ["C", 0.8333, 0.0, 0.4624], ["C", 0.6667, 0.1667, 0.4624], ["C", 0.8333, 0.5, 0.4624], ["C", 0.0, 0.8333, 0.4624], ["C", 0.0, 0.3333, 0.4624], ["Si", 0.1667, 0.6667, 0.4223], ["Si", 0.3333, 0.0, 0.4223], ["Si", 0.1667, 0.1667, 0.4223], ["Si", 0.3333, 0.5, 0.4223], ["Si", 0.5, 0.8333, 0.4223], ["Si", 0.5, 0.3333, 0.4223], ["Si", 0.6667, 0.6667, 0.4223], ["Si", 0.8333, 0.0, 0.4223], ["Si", 0.6667, 0.1667, 0.4223], ["Si", 0.8333, 0.5, 0.4223], ["Si", 0.0, 0.8333, 0.4223], ["Si", 0.0, 0.3333, 0.4223], ["C", 1.0, 0.5, 0.409], ["C", 0.1667, 0.8333, 0.409], ["C", 0.0, 0.0, 0.409], ["C", 0.1667, 0.3333, 0.409], ["C", 0.3333, 0.6667, 0.409], ["C", 0.3333, 0.1667, 0.409], ["C", 0.5, 0.5, 0.409], ["C", 0.6667, 0.8333, 0.409], ["C", 0.5, 1.0, 0.409], ["C", 0.6667, 0.3333, 0.409], ["C", 0.8333, 0.6667, 0.409], ["C", 0.8333, 0.1667, 0.409], ["Si", 1.0, 0.5, 0.3687], ["Si", 0.1667, 0.8333, 0.3687], ["Si", 0.0, 0.0, 0.3687], ["Si", 0.1667, 0.3333, 0.3687], ["Si", 0.3333, 0.6667, 0.3687], ["Si", 0.3333, 0.1667, 0.3687], ["Si", 0.5, 0.5, 0.3687], ["Si", 0.6667, 0.8333, 0.3687], ["Si", 0.5, 1.0, 0.3687], ["Si", 0.6667, 0.3333, 0.3687], ["Si", 0.8333, 0.6667, 0.3687], ["Si", 0.8333, 0.1667, 0.3687], ["C", 0.1667, 0.6667, 0.3553], ["C", 0.3333, 0.0, 0.3553], ["C", 0.1667, 0.1667, 0.3553], ["C", 0.3333, 0.5, 0.3553], ["C", 0.5, 0.8333, 0.3553], ["C", 0.5, 0.3333, 0.3553], ["C", 0.6667, 0.6667, 0.3553], ["C", 0.8333, 0.0, 0.3553], ["C", 0.6667, 0.1667, 0.3553], ["C", 0.8333, 0.5, 0.3553], ["C", 0.0, 0.8333, 0.3553], ["C", 0.0, 0.3333, 0.3553], ["H", 0.1667, 0.6667, 0.3326], ["H", 0.3333, 0.0, 0.3326], ["H", 0.1667, 0.1667, 0.3326], ["H", 0.3333, 0.5, 0.3326], ["H", 0.5, 0.8333, 0.3326], ["H", 0.5, 0.3333, 0.3326], ["H", 0.6667, 0.6667, 0.3326], ["H", 0.8333, 0.0, 0.3326], ["H", 0.6667, 0.1667, 0.3326], ["H", 0.8333, 0.5, 0.3326], ["H", 0.0, 0.8333, 0.3326], ["H", 0.0, 0.3333, 0.3326], ["Si", 0.9989, 0.4978, 0.9996], ["Si", 0.1668, 0.835, 0.0009], ["Si", 0.0009, 0.0015, 0.0012], ["Si", 0.1631, 0.3349, 0.9998], ["Si", 0.3351, 0.6669, 0.999], ["Si", 0.3342, 0.1711, 0.0009], ["Si", 0.4993, 0.5015, 0.0016], ["Si", 0.6671, 0.8381, 0.9996], ["Si", 0.5029, 0.0087, 0.9963], ["Si", 0.664, 0.3382, 0.0006], ["Si", 0.8361, 0.6717, 0.0003], ["Si", 0.8363, 0.1712, 0.0006], ["C", 0.1672, 0.667, 0.0122], ["C", 0.3354, 0.0027, 0.0122], ["C", 0.1665, 0.1696, 0.0131], ["C", 0.3319, 0.5006, 0.0133], ["C", 0.4997, 0.8387, 0.0117], ["C", 0.4992, 0.3356, 0.0155], ["C", 0.6675, 0.6705, 0.0128], ["C", 0.834, 0.0027, 0.0133], ["C", 0.6673, 0.1704, 0.0122], ["C", 0.8342, 0.5032, 0.0126], ["C", 0.0012, 0.8356, 0.015], ["C", 0.0003, 0.3356, 0.0149], ["Si", 0.1666, 0.6662, 0.053], ["Si", 0.3343, 0.0004, 0.0529], ["Si", 0.1666, 0.1674, 0.0534], ["Si", 0.3325, 0.4996, 0.0534], ["Si", 0.4997, 0.8348, 0.0526], ["Si", 0.4997, 0.3335, 0.0543], ["Si", 0.6669, 0.6674, 0.0533], ["Si", 0.8334, 0.0004, 0.0534], ["Si", 0.6663, 0.1668, 0.0529], ["Si", 0.8336, 0.5004, 0.0532], ["Si", 0.0, 0.8335, 0.0541], ["Si", 0.0001, 0.3338, 0.054], ["C", 0.1667, 0.5, 0.0668], ["C", 0.3333, 0.8333, 0.0668], ["C", 0.1667, 1.0, 0.0668], ["C", 0.3333, 0.3333, 0.0668], ["C", 0.5, 0.6667, 0.0668], ["C", 0.5, 0.1667, 0.0668], ["C", 0.6667, 0.5, 0.0668], ["C", 0.8333, 0.8333, 0.0668], ["C", 0.6667, 1.0, 0.0668], ["C", 0.8333, 0.3333, 0.0668], ["C", 0.0, 0.6667, 0.0668], ["C", 0.0, 0.1667, 0.0668], ["Si", 0.1667, 0.5, 0.1071], ["Si", 0.3333, 0.8333, 0.1071], ["Si", 0.1667, 1.0, 0.1071], ["Si", 0.3333, 0.3333, 0.1071], ["Si", 0.5, 0.6667, 0.1071], ["Si", 0.5, 0.1667, 0.1071], ["Si", 0.6667, 0.5, 0.1071], ["Si", 0.8333, 0.8333, 0.1071], ["Si", 0.6667, 1.0, 0.1071], ["Si", 0.8333, 0.3333, 0.1071], ["Si", 0.0, 0.6667, 0.1071], ["Si", 0.0, 0.1667, 0.1071], ["C", 0.1667, 0.6667, 0.1205], ["C", 0.3333, 0.0, 0.1205], ["C", 0.1667, 0.1667, 0.1205], ["C", 0.3333, 0.5, 0.1205], ["C", 0.5, 0.8333, 0.1205], ["C", 0.5, 0.3333, 0.1205], ["C", 0.6667, 0.6667, 0.1205], ["C", 0.8333, 0.0, 0.1205], ["C", 0.6667, 0.1667, 0.1205], ["C", 0.8333, 0.5, 0.1205], ["C", 0.0, 0.8333, 0.1205], ["C", 0.0, 0.3333, 0.1205], ["Si", 0.1667, 0.6667, 0.1607], ["Si", 0.3333, 0.0, 0.1607], ["Si", 0.1667, 0.1667, 0.1607], ["Si", 0.3333, 0.5, 0.1607], ["Si", 0.5, 0.8333, 0.1607], ["Si", 0.5, 0.3333, 0.1607], ["Si", 0.6667, 0.6667, 0.1607], ["Si", 0.8333, 0.0, 0.1607], ["Si", 0.6667, 0.1667, 0.1607], ["Si", 0.8333, 0.5, 0.1607], ["Si", 0.0, 0.8333, 0.1607], ["Si", 0.0, 0.3333, 0.1607], ["C", 1.0, 0.5, 0.174], ["C", 0.1667, 0.8333, 0.174], ["C", 0.0, 0.0, 0.174], ["C", 0.1667, 0.3333, 0.174], ["C", 0.3333, 0.6667, 0.174], ["C", 0.3333, 0.1667, 0.174], ["C", 0.5, 0.5, 0.174], ["C", 0.6667, 0.8333, 0.174], ["C", 0.5, 1.0, 0.174], ["C", 0.6667, 0.3333, 0.174], ["C", 0.8333, 0.6667, 0.174], ["C", 0.8333, 0.1667, 0.174], ["Si", 1.0, 0.5, 0.2143], ["Si", 0.1667, 0.8333, 0.2143], ["Si", 0.0, 0.0, 0.2143], ["Si", 0.1667, 0.3333, 0.2143], ["Si", 0.3333, 0.6667, 0.2143], ["Si", 0.3333, 0.1667, 0.2143], ["Si", 0.5, 0.5, 0.2143], ["Si", 0.6667, 0.8333, 0.2143], ["Si", 0.5, 1.0, 0.2143], ["Si", 0.6667, 0.3333, 0.2143], ["Si", 0.8333, 0.6667, 0.2143], ["Si", 0.8333, 0.1667, 0.2143], ["C", 0.1667, 0.6667, 0.2277], ["C", 0.3333, 0.0, 0.2277], ["C", 0.1667, 0.1667, 0.2277], ["C", 0.3333, 0.5, 0.2277], ["C", 0.5, 0.8333, 0.2277], ["C", 0.5, 0.3333, 0.2277], ["C", 0.6667, 0.6667, 0.2277], ["C", 0.8333, 0.0, 0.2277], ["C", 0.6667, 0.1667, 0.2277], ["C", 0.8333, 0.5, 0.2277], ["C", 0.0, 0.8333, 0.2277], ["C", 0.0, 0.3333, 0.2277], ["H", 0.1667, 0.6667, 0.2504], ["H", 0.3333, 0.0, 0.2504], ["H", 0.1667, 0.1667, 0.2504], ["H", 0.3333, 0.5, 0.2504], ["H", 0.5, 0.8333, 0.2504], ["H", 0.5, 0.3333, 0.2504], ["H", 0.6667, 0.6667, 0.2504], ["H", 0.8333, 0.0, 0.2504], ["H", 0.6667, 0.1667, 0.2504], ["H", 0.8333, 0.5, 0.2504], ["H", 0.0, 0.8333, 0.2504], ["H", 0.0, 0.3333, 0.2504], ["O", 0.6385, 0.8046, 0.7106], ["O", 0.0335, 0.5277, 0.8729], ["O", 0.3529, 0.1949, 0.9664], ["O", 0.2751, 0.2672, 0.6677], ["O", 0.3606, 0.3747, 0.8737], ["O", 0.2184, 0.6679, 0.9195], ["Si", 0.4593, 0.7292, 0.8386], ["O", 0.5064, 0.008, 0.8527], ["O", 0.4707, 0.3413, 0.9205], ["Si", 0.7139, 0.5071, 0.8206], ["Sc", 0.8359, 0.3622, 0.8954], ["O", 0.3062, 0.2608, 0.7592], ["Sc", 0.6, 0.6238, 0.7305], ["O", 0.6246, 0.0561, 0.7453], ["O", 0.3078, 0.026, 0.7453], ["O", 0.1841, 0.8208, 0.71], ["Si", 0.8155, 0.1079, 0.6511], ["O", 0.793, 0.8612, 0.918], ["O", 0.3486, 0.8026, 0.7536], ["O", 0.006, 0.9846, 0.9664], ["Si", 0.1573, 0.5621, 0.8499], ["O", 0.6392, 0.3469, 0.9665], ["O", 0.8347, 0.3252, 0.7425], ["Sc", 0.9984, 0.2013, 0.8671], ["O", 0.8016, 0.4812, 0.6647], ["O", 0.4593, 0.7069, 0.6655], ["O", 0.7874, 0.1565, 0.8654], ["O", 0.8452, 0.2721, 0.6569], ["O", 0.1374, 0.3308, 0.965], ["Si", 0.6581, 0.389, 0.6865], ["O", 0.1481, 0.8361, 0.9661], ["O", 0.1638, 0.4064, 0.8489], ["O", 0.9927, 0.4704, 0.965], ["O", 0.3457, 0.1659, 0.6207], ["O", 0.7877, 0.6753, 0.7581], ["Si", 0.3208, 0.4135, 0.8432], ["O", 0.3224, 0.6817, 0.8604], ["O", 0.9279, 0.203, 0.7799], ["O", 0.6709, 0.8483, 0.9654], ["O", 0.838, 0.6963, 0.6182], ["O", 0.095, 0.7581, 0.7636], ["Si", 0.993, 0.3272, 0.9508], ["O", 0.0013, 0.9727, 0.617], ["Si", 0.8315, 0.3959, 0.6401], ["Si", 0.3013, 0.6642, 0.6536], ["O", 0.1533, 0.3252, 0.6185], ["O", 0.9556, 0.1099, 0.6619], ["O", 0.5057, 0.7627, 0.9199], ["Sc", 0.1265, 0.3103, 0.6612], ["O", 0.447, 0.5713, 0.8334], ["Si", 0.4013, 0.2194, 0.8249], ["O", 0.617, 0.8498, 0.852], ["Si", 0.2055, 0.8756, 0.6779], ["O", 0.1263, 0.6015, 0.8196], ["Si", 0.4476, 0.4559, 0.9019], ["Si", 0.675, 0.6834, 0.631], ["O", 0.3921, 0.4939, 0.7282], ["Si", 0.0079, 0.8424, 0.9544], ["Si", 0.7437, 0.7512, 0.7832], ["Si", 0.3457, 0.6446, 0.9306], ["O", 0.878, 0.7755, 0.8746], ["O", 0.5975, 0.7376, 0.7691], ["Si", 0.5707, 0.087, 0.9278], ["O", 0.7535, 0.5114, 0.8543], ["Sc", 0.2349, 0.6352, 0.7846], ["O", 0.3145, 0.0444, 0.6716], ["Si", 0.9812, 0.3282, 0.7561], ["O", 0.7095, 0.7358, 0.6627], ["Si", 0.3802, 0.0092, 0.8724], ["Si", 0.7665, 0.6053, 0.8824], ["Si", 0.8716, 0.0741, 0.8028], ["Si", 0.9315, 0.9003, 0.8988], ["Si", 0.2737, 0.3913, 0.751], ["O", 0.8552, 0.1864, 0.9661], ["O", 0.0219, 0.0625, 0.889], ["O", 0.6957, 0.3277, 0.6171], ["O", 0.5109, 0.0315, 0.9612], ["O", 0.2872, 0.2788, 0.8232], ["O", 0.8211, 0.4895, 0.7996], ["O", 0.6705, 0.9733, 0.664], ["O", 0.1273, 0.8152, 0.6152], ["O", 0.3418, 0.4988, 0.9187], ["O", 0.5331, 0.3105, 0.6622], ["O", 0.8526, 0.5594, 0.9048], ["Sc", 0.9066, 0.5701, 0.7635], ["O", 0.8619, 0.6975, 0.9655], ["O", 0.3421, 0.6547, 0.9651], ["O", 0.8478, 0.925, 0.7883], ["O", 0.0494, 0.4948, 0.765], ["O", 0.4339, 0.0279, 0.9058], ["O", 0.706, 0.0434, 0.8123], ["O", 0.2788, 0.4787, 0.7792], ["O", 0.3256, 0.6696, 0.6184], ["O", 0.5485, 0.5306, 0.6181], ["O", 0.3763, 0.1187, 0.7972], ["O", 0.3798, 0.1438, 0.8556], ["Si", 0.0087, 0.8395, 0.6319], ["O", 0.0291, 0.855, 0.9201], ["Si", 0.6608, 0.2141, 0.7363], ["O", 0.9672, 0.1119, 0.8306], ["Si", 0.6629, 0.874, 0.9318], ["O", 0.2203, 0.8717, 0.8723], ["O", 0.6601, 0.5047, 0.7075], ["O", 0.671, 0.2537, 0.9191], ["O", 0.4312, 0.7846, 0.8084], ["O", 0.7953, 0.1107, 0.616], ["Si", 0.2323, 0.8525, 0.7436], ["Sc", 0.5468, 0.8944, 0.7724], ["Sc", 0.0951, 0.7119, 0.8975], ["O", 0.269, 0.7937, 0.6595], ["O", 0.6806, 0.0258, 0.9223], ["O", 0.7183, 0.6592, 0.8124], ["O", 0.5587, 0.2618, 0.7543], ["O", 0.1044, 0.3174, 0.7372], ["O", 0.4975, 0.4854, 0.9669], ["O", 0.6511, 0.2504, 0.7029], ["Si", 0.3656, 0.1985, 0.6563], ["O", 0.556, 0.3636, 0.8197], ["O", 0.1771, 0.5144, 0.6648], ["Si", 0.6196, 0.8137, 0.6779], ["O", 0.6108, 0.5813, 0.8928], ["Si", 0.493, 0.3408, 0.9539], ["Si", 0.6604, 0.0211, 0.847], ["Si", 0.3879, 0.1715, 0.7641], ["O", 0.0432, 0.8382, 0.6645], ["O", 0.6661, 0.8124, 0.6146], ["O", 0.9716, 0.4921, 0.619], ["O", 0.9773, 0.3221, 0.9169]]}, "definitions": "The barrier for holes is the channel's valence edge less the insulator's, and that for electrons is the insulator's conduction edge less the channel's. By our own rule, the glass's valence edge passes over one filled level for every 20 anions, which in oxides usually puts it 0.2 to 0.7 eV under the highest, and with nitrogen can put it further. Its conduction edge passes over up to as many empty levels that are spread over fewer than ten atoms.", "run_times": ["r²SCAN and HSE06 on the channel's crystal (8 atoms): 8 s on 16 vCPUs (Intel Xeon).", "melt, quench and vibrations of the glass with PET-MAD, 6 runs (116 atoms): 1,742 to 3,213 s each on 4 vCPUs (AMD EPYC, Intel Xeon).", "r²SCAN relaxation of the glass in the DFT code, 6 runs (116 atoms): 104 to 599 s each on 16 vCPUs (AMD EPYC, Intel Xeon).", "levels of the glass in the DFT code, once with HSE06 and twice with dielectric-dependent PBE0, 6 runs (116 atoms): 260 to 508 s each on 16 vCPUs (AMD EPYC, Intel Xeon).", "melt and quench of the insulator on the channel with PET-MAD, 10 runs (296 atoms): 792 to 1,860 s each on 16 vCPUs (AMD EPYC, Intel Xeon).", "r²SCAN relaxation of the stack in the DFT code, 10 runs (392 atoms): 234 to 524 s each on 16 vCPUs (AMD EPYC, Intel Xeon)."]}